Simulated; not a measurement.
{"formula": "C13H14O3S", "space_group": "P-1", "property": "band gap", "method": {"name": "HSE06, without phonons or spin–orbit coupling, but for the values that name the coupling", "program": "dft", "known_error": "In our tests on crystals of molecules or rare-gas atoms, HSE06's gap was 2 to 4.6 eV narrower than our G₀W₀'s and 3.8 narrower than one measured band gap, though 0.3 above one edge of absorption."}, "notes": ["Coordinates of k are in the reciprocal axes of the conventional cell."], "values": {"band_gap_eV": 4.24, "gap_type": "indirect, but nearly direct", "valence_top_at": "zone-boundary point k = (0, 0.5, 0)", "conduction_bottom_at": "zone-boundary point k = (0, 0.5, −0.5)", "least_direct_gap_eV": 4.26, "least_direct_gap_at": "zone-boundary point k = (0, 0.5, −0.5)", "band_gap_with_spin_orbit_eV": 4.24}, "structure": {"cell": {"a": 7.021, "b": 9.432, "c": 9.96, "alpha": 112.93, "beta": 94.37, "gamma": 104.04}, "sites": [["C", "2i", 0.0898, 0.2319, 0.4132], ["C", "2i", 0.1186, 0.2839, 0.6822], ["C", "2i", 0.1421, 0.345, 0.5758], ["C", "2i", 0.1782, 0.39, 0.8317], ["C", "2i", 0.1809, 0.3721, 0.9687], ["C", "2i", 0.2217, 0.5119, 0.6209], ["C", "2i", 0.2585, 0.555, 0.8726], ["C", "2i", 0.2616, 0.5232, 0.0804], ["C", "2i", 0.2737, 0.198, 0.3495], ["C", "2i", 0.2806, 0.6203, 0.7702], ["C", "2i", 0.2671, 0.087, 0.9105], ["C", "2i", 0.3088, 0.5841, 0.243], ["C", "2i", 0.3734, 0.1099, 0.4149], ["H", "2i", -0.0168, 0.1183, 0.397], ["H", "2i", 0.0184, 0.2831, 0.3495], ["H", "2i", 0.0534, 0.1558, 0.6482], ["H", "2i", 0.2304, 0.1221, 0.2296], ["H", "2i", 0.2364, 0.5591, 0.5374], ["H", "2i", 0.2403, 0.6791, 0.2964], ["H", "2i", 0.1986, 0.961, 0.8867], ["H", "2i", 0.2518, 0.4855, 0.2743], ["H", "2i", 0.2954, 0.0972, 0.8081], ["H", "2i", 0.3401, 0.7486, 0.8024], ["H", "2i", 0.3845, 0.3086, 0.3629], ["H", "2i", 0.3817, 0.9341, 0.5497], ["H", "2i", 0.4073, 0.1352, 0.9897], ["H", "2i", 0.4708, 0.6336, 0.2833], ["O", "2i", 0.2857, 0.0258, 0.4727], ["O", "2i", 0.3076, 0.6366, 0.0242], ["O", "2i", 0.4376, 0.8718, 0.5972], ["S", "2i", 0.0878, 0.1921, 0.9857]], "relaxed_in": "r²SCAN+rVV10", "starting_structure": "a measured one from the Crystallography Open Database"}, "ground_state": {"method": "r²SCAN+rVV10", "program": "dft", "energy_above_hull_meV_per_atom": 151, "band_gap_eV": 3.45, "magnetic_order": "none"}, "notes_on_the_results": {"notes": ["Spin–orbit coupling doesn't change the gap in r²SCAN on this structure, and so is taken not to change HSE06's.", "The remaining notes are on the crystal's structure and ground state.", "Its volume ends 6% smaller than in the measured structure from which it began. The calculation leaves out thermal and zero-point expansion."]}, "run_times": {"this_property": ["HSE06 single point with band energies (62 atoms, 12 k-points, bands at 7 k-points): 40 s on 16 vCPUs (Intel Xeon).", "r²SCAN single point, 2 runs (62 atoms): 12 s (24 k-points) and 30 s (80 k-points) on 16 vCPUs (Intel Xeon).", "r²SCAN single point with band energies, 2 runs (62 atoms, 24 k-points): 19 s (bands at 22 k-points) and 32 s (bands at 76 k-points) on 16 vCPUs (Intel Xeon).", "r²SCAN+SOC single point with band energies (62 atoms, 24 k-points, with a search for the band edges over many further k-points): 35 s on 16 vCPUs (Intel Xeon).", "Together these used 45 vCPU-minutes.", "Of these, the runs added for a study of the band edges with spin–orbit coupling (methods run: r²SCAN, r²SCAN+SOC) used 34 vCPU-minutes.", "A calculation may also rest on runs that weren't added for it."]}}